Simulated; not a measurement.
{"series": "Splitting the dimer of MMe2Br, in the gas", "what_changes": "the central atom, M", "about": "These values are gathered from the members' own records, and the series may have further members that aren't given here. A pair of members is compared in the methods that have both. The methods disagree on it if two put it in opposite orders, each by more than any stated margin, and it's otherwise too close to tell if one is within that margin. Signs are counted likewise. A percentage is null where the mean size is within the margin. Agreement between methods doesn't show that they're right.", "quantities": [{"quantity": "the reaction's enthalpy at 298 K, in kJ/mol", "methods_and_checks": ["Single points, in Gaussian bases, on PBE0-D3(BJ) structures, with shared vibrational and spin–orbit terms. CCSD(T) is in a triple-zeta basis, with MP2's correction to quadruple zeta. A member may never have been made. The check that follows covers only the members that are marked as within it. On 20 measured enthalpies of splitting dimers (halides of Li, Na, K, Al, Ga, In, Sn and Fe, and Al2Me6), ωB97M-V is off by a mean of 5 kJ/mol (3.1%), and passes the marks that were set beforehand."], "members": [{"member": "BMe2Br", "note": "The lowest dimer found is a loose pair, with no bonded bridge.", "ωB97M-V": 15.0, "PBE0-D3(BJ)": 13.2, "r²SCAN-D4": 12.6, "ωB97M(2)": 12.5, "CCSD(T)": 15.1}, {"member": "AlMe2Br", "note": "It's within the check. The dimer is bridged by 2 Br.", "ωB97M-V": 121.7, "PBE0-D3(BJ)": 126.8, "r²SCAN-D4": 122.0, "ωB97M(2)": 118.3, "CCSD(T)": 121.1}, {"member": "GaMe2Br", "note": "It's within the check. The dimer is bridged by 2 Br.", "ωB97M-V": 100.0, "PBE0-D3(BJ)": 102.3, "r²SCAN-D4": 102.7, "ωB97M(2)": 101.0, "CCSD(T)": 103.5}, {"member": "InMe2Br", "note": "It's within the check. The dimer is bridged by 2 Br.", "ωB97M-V": 124.6, "PBE0-D3(BJ)": 122.9, "r²SCAN-D4": 125.9, "ωB97M(2)": 126.2, "CCSD(T)": 127.8}], "agreement": {"margin": 4.0, "all methods": {"on_each_member's_sign": {"agree": 4, "disagree": 0}, "on_each_pair's_order": {"agree": 5, "disagree": 0, "too_close_to_tell": 1}}, "PBE0-D3(BJ) against ωB97M-V": {"on_each_member's_sign": {"agree": 4, "disagree": 0}, "on_each_pair's_order": {"agree": 5, "disagree": 0, "too_close_to_tell": 1}, "mean_difference": 0.975, "mean_absolute_difference_as_percent_of_the_mean_size": 3.0, "mean_absolute_difference_in_changes_between_members_as_percent_of_their_mean_size": 7.0}, "r²SCAN-D4 against ωB97M-V": {"on_each_member's_sign": {"agree": 4, "disagree": 0}, "on_each_pair's_order": {"agree": 5, "disagree": 0, "too_close_to_tell": 1}, "mean_difference": 0.475, "mean_absolute_difference_as_percent_of_the_mean_size": 1.9, "mean_absolute_difference_in_changes_between_members_as_percent_of_their_mean_size": 4.7}, "ωB97M(2) against ωB97M-V": {"on_each_member's_sign": {"agree": 4, "disagree": 0}, "on_each_pair's_order": {"agree": 5, "disagree": 0, "too_close_to_tell": 1}, "mean_difference": -0.825, "mean_absolute_difference_as_percent_of_the_mean_size": 2.4, "mean_absolute_difference_in_changes_between_members_as_percent_of_their_mean_size": 5.3}, "CCSD(T) against ωB97M-V": {"on_each_member's_sign": {"agree": 4, "disagree": 0}, "on_each_pair's_order": {"agree": 5, "disagree": 0, "too_close_to_tell": 1}, "mean_difference": 1.55, "mean_absolute_difference_as_percent_of_the_mean_size": 2.0, "mean_absolute_difference_in_changes_between_members_as_percent_of_their_mean_size": 4.4}}}]}